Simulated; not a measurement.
{"formula": "C10H22CoN4O16P4", "space_group": "P-1", "property": "relaxed structure and formation energy", "method": {"name": "r²SCAN+U+rVV10 (U = 2.3 eV on Co)", "program": "dft", "known_error": "On molecular and organic crystals with hydrogen in our tests, none with a Hubbard U, it put 14 formation energies 0.1 eV per atom below their measured enthalpies, and made volumes 5% too small, on average. Its competing phases and elements may have used any of our builds. Put on one zero, their energies agreed within 0.13 meV per atom in nine of ten, but about one magnetic run in fifty ended in another state."}, "notes": ["The hull is built from a list of measured and predicted phases of these elements, in the same method. Most of those were relaxed by a learned potential and then loosely by DFT, which in a few left the potential's cell as it was.", "The energies of the metals with a U, and of O₂, F₂ and Cl₂, each have a shift that is fitted to measured formation enthalpies.", "The formation energy leaves out zero-point energy, which matters with so much hydrogen, and in our tests those of compounds rich in N–H bonds lay 0.06 to 0.19 eV per atom below their measured enthalpies.", "An organic compound can lie far above the hull and still keep, since its bonds change only over high barriers.", "The groups are judged by their atoms' distances, and leave out bonds to metals.", "A label such as N1 counts that element's sites, in the structure's order.", "Our list of phases has no other structure of this formula, so none was compared.", "In our tests on oxides, the gap in r²SCAN with a U missed measured ones by 0.5 eV on average, and was about as often too wide as too narrow.", "r²SCAN+U+rVV10 can choose the wrong magnetic order, or give one to a crystal that really has none."], "caution": "Some of these results are doubtful; see the notes after them.", "values": {"formation_energy_eV_per_atom": -0.905, "energy_above_hull_meV_per_atom": 194, "band_gap_eV": 3.98, "gap_is_direct": true, "least_direct_gap_eV": 3.98, "density_g_per_cm3": 2.06, "volume_Å3_per_atom": 8.99, "magnetic_order": "ferromagnetic", "kind_of_order_is_decided_in_this_method": false, "net_moment_μB_per_formula_unit": 3.0, "covalent_groups_of_non_metals_per_formula_unit": {"C5H9N2O7P2": 2, "H2O": 2}, "dimensions_of_bonding": 0, "is_polar": false, "nearest_neighbours_Å": {"H–O": 0.97, "N–H": 1.04, "H–C": 1.07, "N–C": 1.33, "C–O": 1.43, "P–O": 1.5, "Co–O": 2.06}, "neighbours": {"N1": "1 H at 1.04 Å and 2 C at 1.33 and 1.37 Å (C–N–C 109°)", "N2": "3 C (1 at 1.33, 1 at 1.38 and 1 at 1.45 Å)", "H1, H3, H6, H10 and H11": "1 C at 1.07 to 1.09 Å", "H2": "1 O at 0.97 Å, facing 1 O at 2.10 Å (O–H···O 140°)", "H4": "1 N at 1.04 Å, facing 1 O at 1.66 Å (N–H···O 170°)", "H5, H7 and H8": "1 O at 0.98 to 1.02 Å, facing 1 O at 1.53 to 1.68 Å (O–H···O 161 to 176°)", "H9": "1 O at 0.98 Å, facing 1 O at 1.83 Å (O–H···O 167°)", "Co": "6 O (2 at 2.06, 2 at 2.09 and 2 at 2.12 Å) [CoO₆ octahedron, angles 83 to 97°]", "C1 and C2": "1 H at 1.07 Å, 1 C at 1.36 Å and 1 N at 1.37 to 1.38 Å (C–C–N 107°)", "C3": "1 H at 1.08 Å and 2 N at 1.33 Å (N–C–N 108°)", "C4": "2 H at 1.09 Å (108° apart), 1 N at 1.45 Å and 1 C at 1.54 Å (N–C–C 115°)", "C5": "1 O at 1.43 Å, 1 C at 1.54 Å (O–C–C 108°) and 2 P at 1.85 and 1.86 Å", "P1 and P2": "3 O at 1.50 to 1.58 Å and 1 C at 1.85 to 1.86 Å", "O1": "2 H at 0.97 and 0.98 Å (108° apart) and 1 Co at 2.12 Å", "O2 and O3": "1 P at 1.50 to 1.51 Å and 1 Co at 2.06 to 2.09 Å (P–O–Co 132 to 133°)", "O4 and O5": "1 H at 1.00 to 1.02 Å and 1 P at 1.58 Å", "O6": "1 H at 0.98 Å and 1 C at 1.43 Å", "O7 and O8": "1 P at 1.51 to 1.52 Å"}, "lowest_mixture_of_other_formulas": [{"formula": "NH4H2PO4", "space_group": "Fdd2", "share_of_atoms": 0.481, "formation_energy_eV_per_atom": -1.314, "structure_is_from": "the Materials Project"}, {"formula": "(NH4)2HPO4", "space_group": "P2_1/c", "share_of_atoms": 0.241, "formation_energy_eV_per_atom": -1.111, "structure_is_from": "the Materials Project"}, {"formula": "C", "share_of_atoms": 0.175}, {"formula": "Co7(HPO4)4(PO4)2", "space_group": "P-1", "share_of_atoms": 0.103, "formation_energy_eV_per_atom": -1.942, "structure_is_from": "the Materials Project"}], "energy_above_that_mixture_meV_per_atom": 194}, "structure": {"cell": {"a": 7.212, "b": 8.509, "c": 9.506, "alpha": 105.54, "beta": 109.97, "gamma": 97.39}, "sites": [["N", "2i", 0.1518, 0.9159, 0.411], ["N", "2i", 0.2478, 0.8458, 0.6217], ["H", "2i", 0.008, 0.626, 0.5419], ["H", "2i", 0.0167, 0.6818, 0.9828], ["H", "2i", 0.1104, 0.2904, 0.7334], ["H", "2i", 0.1502, 0.9848, 0.3352], ["H", "2i", 0.2491, 0.7642, 0.0344], ["H", "2i", 0.2665, 0.8195, 0.834], ["H", "2i", 0.3206, 0.5399, 0.3856], ["H", "2i", 0.3515, 0.5344, 0.0339], ["H", "2i", 0.3907, 0.4542, 0.6428], ["H", "2i", 0.416, 0.071, 0.6162], ["H", "2i", 0.4762, 0.9618, 0.8447], ["Co", "1a", 0, 0, 0], ["C", "2i", 0.0147, 0.7706, 0.3795], ["C", "2i", 0.074, 0.7269, 0.5128], ["C", "2i", 0.2917, 0.9601, 0.5579], ["C", "2i", 0.3701, 0.8394, 0.7763], ["C", "2i", 0.4845, 0.6992, 0.7707], ["P", "2i", 0.3424, 0.2829, 0.333], ["P", "2i", 0.3748, 0.2738, 0.0169], ["O", "2i", 0.1161, 0.788, 0.0242], ["O", "2i", 0.186, 0.1172, 0.2409], ["O", "2i", 0.2185, 0.1091, 0.9383], ["O", "2i", 0.2269, 0.4272, 0.3182], ["O", "2i", 0.2635, 0.4214, 0.0161], ["O", "2i", 0.3381, 0.5415, 0.6971], ["O", "2i", 0.4664, 0.3079, 0.505], ["O", "2i", 0.4698, 0.7078, 0.0558]], "relaxed_in": "r²SCAN+U+rVV10 (U = 2.3 eV on Co)", "before_relaxation": {"source": "a measured one from the Crystallography Open Database", "space_group": "P-1", "cell": {"a": 7.417, "b": 8.433, "c": 9.756, "alpha": 105.36, "beta": 111.76, "gamma": 97.08}, "sites": [["N", "2i", 0.1444, 0.9118, 0.4063], ["N", "2i", 0.248, 0.846, 0.6154], ["H", "2i", 0.009, 0.6399, 0.5282], ["H", "2i", 0.056, 0.7198, 0.9127], ["H", "2i", 0.1018, 0.2908, 0.7118], ["H", "2i", 0.1369, 0.9637, 0.3401], ["H", "2i", 0.2306, 0.8029, 0.0231], ["H", "2i", 0.2897, 0.8306, 0.8256], ["H", "2i", 0.3127, 0.5149, 0.3676], ["H", "2i", 0.3536, 0.5098, 0.0315], ["H", "2i", 0.3802, 0.4771, 0.6371], ["H", "2i", 0.3959, 0.0519, 0.5977], ["H", "2i", 0.4699, 0.9539, 0.8304], ["Co", "1a", 0, 0, 0], ["C", "2i", 0.0116, 0.7689, 0.3805], ["C", "2i", 0.0732, 0.7297, 0.5112], ["C", "2i", 0.2872, 0.9578, 0.5504], ["C", "2i", 0.3734, 0.8449, 0.7712], ["C", "2i", 0.4867, 0.7038, 0.7677], ["P", "2i", 0.3457, 0.2776, 0.3305], ["P", "2i", 0.3738, 0.2738, 0.0231], ["O", "2i", 0.1128, 0.7816, 0.0088], ["O", "2i", 0.1915, 0.1106, 0.2381], ["O", "2i", 0.2122, 0.1132, 0.9451], ["O", "2i", 0.2333, 0.4223, 0.3138], ["O", "2i", 0.2743, 0.4273, 0.0236], ["O", "2i", 0.3418, 0.5442, 0.6911], ["O", "2i", 0.4681, 0.3031, 0.5], ["O", "2i", 0.4755, 0.7145, 0.0465]]}}, "measured": ["The calculation began from the structure of COD 4333422 (Cao et al., Inorganic chemistry, 2007, doi:10.1021/ic701098t)."], "notes_on_the_results": {"notes": ["DFT reaches this structure both by itself and after a learned potential has taken the relaxation's first steps. No distortion of lower symmetry was looked for, except any that an order of spins or orbitals brings, so the crystal may be unstable against one.", "Through its 6 O, Co shares corners with 4 P. Through its 3 O, each P shares a corner with 1 Co. That count leaves out N and C.", "The strongest bonds, judged by their lengths, form separate CoC₁₀P₄O₁₆N₄H₂₂ groups, and the shortest contact between those is H–O at 1.53 Å. Between atoms other than H it is O–O at 2.55 Å.", "The formation energy is relative to N₂ molecules, H₂ molecules, Co's fitted energy, graphite, black P (measured enthalpies usually start from red P or else from white P, which lies higher) and O₂'s fitted energy.", "The magnetic order is undecided, since the lowest states are too close to rank with confidence. The spins lie 7.2 Å or more apart and hardly couple, so they would be paramagnetic at all but the lowest temperatures.", "Occupations of the d shells' natural orbitals, out of 1 for each spin, with U = 2.3 eV on Co: Co, majority 1.00 × 3, 0.99 × 2 and minority 1.00, 0.99, 0.10, 0.09, 0.03.", "The electrons with a U may settle in several states, and this is the lowest that a search found in this cell.", "The band gap is direct, at the zone-boundary point k = (0, 0, 0.5). Both edges of the gap belong to the minority spin. The valence bands are as high at the zone-boundary point k = (0.5, 0.5, −0.5), to within 0.01 eV. The conduction bands are as low at the zone-boundary point k = (0, 0.5, 0), to within 0.01 eV. Here k is in the reciprocal axes of the conventional cell."]}, "run_times": {"relaxation_and_ground_state": ["The learned potential PET-OMat, first guess at the structure, which DFT may not use (57 atoms): 38 s on 4 vCPUs (AMD EPYC).", "r²SCAN+U+rVV10 single point, 20 runs: from 6 s (57 atoms, 12 k-points, light settings) to 30 s (114 atoms, 9 k-points, spin-polarised, light settings) on 16 vCPUs, summing to 5.2 min.", "r²SCAN+U+rVV10 search for the lowest filling of the orbitals, 3 runs (57 atoms, 6 k-points, spin-polarised, light settings): 50 s to 3.0 min each on 16 vCPUs (Intel Xeon), summing to 6.7 min.", "r²SCAN+U+rVV10 relaxation, 5 runs (spin-polarised): from 53 s (57 atoms, 24 k-points, 14 steps) to 3.7 min (114 atoms, 48 k-points, 2 steps) on 16 vCPUs, summing to 8.3 min.", "r²SCAN+U+rVV10 single point with band energies, 2 runs (57 atoms, 96 k-points, spin-polarised): 2.5 min (bands at 87 k-points) and 3.5 min (bands at 52 k-points) on 16 vCPUs (Intel Xeon).", "Together these used 7.0 vCPU-hours."]}}